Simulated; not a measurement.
{"film": "amorphous In–Ga oxide (In:Ga = 1:2)", "defect": "one added H", "method": "Plane-wave PAW DFT in VASP 6.6.1, with the potentials In_d, Ga_d_GW, Zn, O and H, at 450 eV, in a periodic amorphous cell of about 72 metal atoms, made self-consistent at the one k-point (¼, ¼, ¼). Each run begins with a rough one in PBEsol, which in a charged cell gives a BRMIX warning, as it starts from neutral atoms. Every run is a single point at a structure that r²SCAN relaxed in our DFT code, in a cell that a learned potential had quenched. A defect's structure is a minimum from a search about one site. It needn't be the lowest there, nor its charge the stable one. The cell has one defect for about 100 O, and a uniform background cancels any charge. Its O are matched to the perfect film's by the least movement, which also names any vacant site, and a distance from the defect is from the nearest of that site and its H. The O K edge is the absorption of X-rays by one O's 1s electron, in the dipole approximation, as the mean of three polarisations. The cell is made self-consistent, without spin, with a whole 1s electron or half of one taken from that O and from the cell, in the meta-GGA r²SCAN or LAK. With that density held, the empty levels are found at four special k-points. A line's energy is its level, plus the cost in total energy of the whole hole in the same functional, plus one constant for each method, which puts crystalline ZnO's highest peak at 537.6 eV, the median of seven published spectra, which span 1.1 eV. Lines are Gaussians, 1 eV wide at half height, and there are no vibrations or excitations of a second electron. Everything is for 528 to 548 eV. The edge is where the cross-section first reaches 0.25 Mb, the mean energy is weighted by it, and a peak is a maximum that stands out by 3% of the highest. An initial-state shift is the depth of r²SCAN's 1s level with no hole, less the mean in the perfect cell. For that, the levels of the half of the atoms that lie furthest from the defect are aligned with the perfect cell's. The O is the hydroxyl's, or at a vacancy the one within 4 Å whose level the vacancy changes most, up or down. It's compared with the O at the same site of the perfect film. A film's spectrum would be the mean over all its O. The initial-state shifts aren't corrected for the charged defect's periodic images or background. In, Ga and Zn count as bonded to O within 2.65, 2.35 and 2.5 Å, and to H within 2.45, 2.2 and 2.25, and H to O within 1.3.", "film's_making": "The film is modelled by 8 cubic, periodic and stoichiometric cells of 180 atoms, with no surface and no hydrogen of their own. A learned potential cooled each from a melt, at 10 K/ps from 1,900 to 700 K, at no pressure. r²SCAN relaxed the cells to zero pressure, though a cube keeps a shear stress of about 1 GPa, and aged them: it put a vacancy (neutral, and +2) or a proton at each O, or a hydride beside each metal atom, relaxed, undid that and relaxed again, and kept any form that was over 0.04 eV lower with no O–O or metal–metal bond. A wider search can still find lower ones. A sputtered or ALD film isn't made so, and its structure may differ.", "known_errors": "At three sites in r²SCAN with a whole hole, a 3×3×3 mesh in place of the four k-points changed the cross-section by 1% on average, and moved the edge and peaks by at most 0.1 eV, though a faint peak can come or go. No larger cell was tried, and no second code has repeated a spectrum.", "lab_check": "Six measured peaks of crystalline β-Ga₂O₃, In₂O₃ and Mg(OH)₂ were compared with our nearest ones. On the scale that we had fixed beforehand, from the highest peaks of ZnO and MgO, r²SCAN's with a whole hole were 1.0 eV off on average, or 30% of the peaks' spacing, which misses our bar of 15%. That matched different peaks of MgO, so after seeing the spectra we set the scale here on ZnO alone. On it the miss is 0.5 eV (15%) with a whole hole in either functional, which is no fresh test. Half a hole does as well on the oxides, but gives no separate first peak in the hydroxide. The heights weren't checked, and we found no measured spectrum of a film like these or of a defect.", "series": "O K edges: added H atoms in amorphous In–Ga oxide (In:Ga = 1:2)", "cell": {"name": "cell 1, site 165", "atoms_with_no_defect": "In24 Ga48 O108", "side_Å": 13.02, "film's_density_g/cm³": 5.82}, "charge": "+1", "hydrogen_is": "a hydroxyl", "atoms_within_4_Å_of_the_defect_or_described_below,_by_their_numbers_in_this_cell,_xyz_in_Å": "H 180: 0.00 0.00 0.00; O 141: -0.40 -0.90 -0.11; O 91: 0.75 1.40 0.10; Ga 34: 0.45 -2.11 1.07; Ga 42: 1.66 0.86 1.61; O 102: 0.87 -0.65 2.37; In 17: -2.59 -0.50 -0.06; O 84: -2.30 1.56 0.37; In 21: 1.60 1.57 -1.91; In 20: -0.77 2.97 0.09; O 106: -1.97 -1.03 -2.23; Ga 57: -0.30 -1.07 -2.95; O 73: 2.21 -2.30 0.25; O 165: -2.38 -0.45 2.13; O 93: 2.95 -0.02 -1.57; O 101: 1.01 -2.24 -2.43; O 155: 0.46 0.55 -3.38; Ga 41: 2.57 -1.79 -1.54; Ga 59: -2.26 1.41 2.39; O 146: -0.03 3.06 -1.94; O 139: -0.18 -3.68 -0.04; O 77: 3.46 0.48 1.42; O 129: -2.71 -2.63 -0.10; O 160: 1.61 2.34 2.70; O 156: -0.56 -3.13 2.37; O 76: -1.14 3.00 2.33", "O": "atom 141", "is": "a hydroxyl's O", "neighbours_(and_how_many_O_each_metal_has)": "Ga at 1.89 Å (5 O), In at 2.22 Å (6 O); H at 0.995 Å", "from_the_defect_Å": 0.99, "in_the_perfect_film": "Ga at 1.85 Å (4 O), Ga at 1.89 Å (5 O), In at 2.28 Å (6 O)", "moved_from_there_Å": 0.24, "initial-state_shift_in_r²SCAN_eV": 0.01, "of_which_the_change_from_the_perfect_film_eV": 0.2, "absorption_in_the_perfect_film": {"cross-section_in_Mb_at_every_0.5_eV_from_528_eV": {"r²SCAN, whole hole": "0.00 0.00 0.00 0.00 0.00 0.00 0.02 0.06 0.16 0.35 0.64 0.91 1.09 1.04 0.86 0.80 0.79 0.73 0.68 0.76 0.83 0.88 0.81 0.64 0.55 0.54 0.56 0.57 0.50 0.41 0.41 0.40 0.37 0.35 0.32 0.30 0.29 0.27 0.26 0.27 0.27", "r²SCAN, half a hole": "0.00 0.00 0.00 0.00 0.00 0.01 0.04 0.09 0.18 0.33 0.49 0.72 0.92 0.98 0.94 0.87 0.88 0.81 0.82 0.93 1.05 1.13 1.02 0.82 0.70 0.67 0.77 0.77 0.64 0.58 0.55 0.50 0.48 0.44 0.40 0.37 0.33 0.31 0.31 0.31 0.31", "LAK, whole hole": "0.00 0.00 0.00 0.00 0.00 0.00 0.02 0.07 0.16 0.35 0.61 0.85 1.05 1.06 0.92 0.80 0.76 0.68 0.64 0.72 0.79 0.83 0.78 0.63 0.55 0.55 0.55 0.55 0.49 0.41 0.40 0.40 0.37 0.34 0.32 0.30 0.28 0.26 0.26 0.27 0.26"}, "peaks_in_eV_(and_Mb)": {"r²SCAN, whole hole": "534.1 (1.10), 538.5 (0.89)", "r²SCAN, half a hole": "534.5 (0.99), 538.5 (1.13), 541.2 (0.80)", "LAK, whole hole": "534.3 (1.08), 538.6 (0.84)"}, "edge_eV": {"r²SCAN, whole hole": 532.29, "r²SCAN, half a hole": 532.24, "LAK, whole hole": 532.28}, "mean_energy_eV": {"r²SCAN, whole hole": 538.51, "r²SCAN, half a hole": 538.91, "LAK, whole hole": 538.51}}, "absorption_with_the_defect": {"cross-section_in_Mb_at_every_0.5_eV_from_528_eV": {"r²SCAN, whole hole": "0.00 0.00 0.00 0.00 0.00 0.00 0.00 0.01 0.02 0.07 0.15 0.31 0.50 0.61 0.60 0.58 0.65 0.74 0.75 0.71 0.76 0.95 1.29 1.65 1.66 1.30 0.93 0.64 0.48 0.45 0.45 0.44 0.37 0.31 0.34 0.35 0.33 0.32 0.33 0.35 0.38", "r²SCAN, half a hole": "0.00 0.00 0.00 0.00 0.00 0.00 0.01 0.02 0.05 0.09 0.18 0.30 0.42 0.51 0.49 0.50 0.55 0.63 0.68 0.66 0.65 0.68 0.83 0.99 1.17 1.44 1.72 1.62 1.16 0.89 0.79 0.64 0.49 0.46 0.47 0.44 0.41 0.39 0.40 0.45 0.46", "LAK, whole hole": "0.00 0.00 0.00 0.00 0.00 0.00 0.00 0.00 0.02 0.06 0.13 0.27 0.45 0.57 0.61 0.61 0.69 0.76 0.75 0.68 0.72 0.93 1.25 1.59 1.63 1.29 0.91 0.65 0.49 0.44 0.45 0.45 0.39 0.32 0.33 0.35 0.33 0.32 0.32 0.35 0.38"}, "peaks_in_eV_(and_Mb)": {"r²SCAN, whole hole": "536.8 (0.76), 539.7 (1.72)", "r²SCAN, half a hole": "541.1 (1.75)", "LAK, whole hole": "536.6 (0.77), 539.8 (1.67)"}, "edge_eV": {"r²SCAN, whole hole": 533.34, "r²SCAN, half a hole": 533.3, "LAK, whole hole": 533.44}, "mean_energy_eV": {"r²SCAN, whole hole": 539.73, "r²SCAN, half a hole": 540.45, "LAK, whole hole": 539.76}}, "change_from_the_perfect_film_eV": {"edge": {"r²SCAN, whole hole": 1.05, "r²SCAN, half a hole": 1.06, "LAK, whole hole": 1.16}, "mean energy": {"r²SCAN, whole hole": 1.22, "r²SCAN, half a hole": 1.54, "LAK, whole hole": 1.25}}, "run_times": ["r²SCAN ground state, with core levels and field gradients, in VASP, 2 runs (180 to 181 atoms): 533 to 598 s each on 16 vCPUs (AMD EPYC).", "r²SCAN single point with a core hole, and its absorption at that density, in VASP, 2 runs (180 to 181 atoms): 2,986 to 3,001 s each on 16 vCPUs (AMD EPYC).", "r²SCAN single point with half a core hole, and its absorption at that density, in VASP, 2 runs (180 to 181 atoms): 1,635 to 2,082 s each on 16 vCPUs (AMD EPYC).", "LAK single point with a core hole, and its absorption at that density, in VASP, 2 runs (180 to 181 atoms): 2,232 to 2,664 s each on 16 vCPUs (AMD EPYC, Intel Xeon).", "LAK ground state, with core levels and field gradients, in VASP, 2 runs (180 to 181 atoms): 545 to 874 s each on 16 vCPUs (AMD EPYC, Intel Xeon)."]}